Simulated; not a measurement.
{"material": "Zn₀.₆₈₇₅Cd₀.₃₁₂₅S/Ge on GaAs(110)", "family": "junctions between semiconductors of different families", "design": {"substrate": "GaAs", "face": "110", "first": "Zn0.6875Cd0.3125S", "second": "Ge"}, "junction": "Zn₀.₆₈₇₅Cd₀.₃₁₂₅S/Ge on GaAs(110)", "substrate": "GaAs", "face": "110", "method": "VASP. Each layer is strained to the substrate's lattice and relaxed in r²SCAN+rVV10. Its band edges are HSE06's, plus the shift that spin–orbit coupling gives the valence edge in r²SCAN. A superlattice of the two, relaxed in r²SCAN, lines them up. An alloy's conduction edge is the centre of its lowest unfolded valley. Its valence edge comes from the centre of its cell's three top levels, split again by the standard three-band formula, with its parents' calculated splitting under this strain and the cell's own strength of spin–orbit coupling.", "check_against_measurements": {"summary": "Against 14 measured junctions between families, the barrier for holes missed by 0.38 eV on average and by up to 0.75. Ten have germanium or its tin alloy as one side, six of them from one laboratory, and all ten steps came out too large in size. Only two join a III–V to a II–VI, and both came out about 0.2 eV too small. The other two, with silicon and copper chloride, came out 0.6 eV too small, and silicon-rich layers were left out of these rules after that was seen. Ten were measured on (001), where the offset depends on the interface's make-up, and all were calculated on (110). Barriers for electrons missed by 0.34 on average, their changes were no better than predicting none, and the gaps weren't scored.", "properties": {"barrier for holes": {"bar": "missed, with values 0.38 eV off on average against a bar of 0.34, though its error in a change is 0.17 where predicting no change has 0.49", "least_change_taken_as_resolved": "0.65 eV"}}, "failed": {"barrier for electrons": "an error in a change of 0.34 eV, against a bar of 0.17 and 0.33 for predicting no change"}}, "limits": "The atoms are at rest and the interfaces abrupt. Each layer is taken as coherent and uniform, whether or not it could be grown so. This method's gaps are mostly too small, by up to about 0.3 eV in cubic III–V compounds, 0.5 in cubic II–VI ones and 0.9 in ZnO, so it can close a narrow gap that is really open. Real interfaces between families mix and dope each other, which is left out. Against the centre of the top levels in cells of 256 atoms, in r²SCAN without spin–orbit coupling, an alloy's valence edge was mostly within 0.04 eV, but up to 0.12 too low in alloys of very unlike anions, whose highest, partly localised level lay up to 0.18 above it. The small cell also mixes the valleys, so the conduction edge can lie 0.3 eV above the cell's lowest level, and is then uncertain by about 0.1.", "definition": "A barrier is the step in energy that a carrier meets in passing from the first layer into the second, as the mean of the superlattice's two interfaces. For electrons it is the second layer's conduction edge less the first's, and for holes the first layer's valence edge less the second's.", "barriers_eV": {"HSE06": {"electrons": 0.146, "holes": -1.915}, "HSE06 with spin–orbit coupling": {"electrons": 0.146, "holes": -2.007}}, "alignment_as_calculated": "of type II, with electrons in the first layer and holes in the second, whose edges lie 0.57 eV apart (within the method's error of touching), though its smaller barrier is near enough to zero for the method's error to change the type", "first_layer": {"material": "Zn0.6875Cd0.3125S", "cell": "one special quasirandom structure of 32 atoms", "unstrained_a_by_Vegards_law_A": 5.525, "mean_strain_in_plane_percent": 2.28, "strain_along_growth_axis_percent": -1.92, "mean_tensile_stress_in_plane_GPa": 2.9, "mean_bond_lengths_A": {"Cd–S": 2.532, "Zn–S": 2.365}, "band_gap_eV": {"HSE06": 2.576, "HSE06 with spin–orbit coupling": 2.573}, "HSE06_valleys_above_conduction_edge_eV": {"Γ": [0.0], "L": [1.4, 1.41, 1.68, 1.67], "X": [1.67, 1.67, 1.59], "Δ": [1.8, 1.8, 1.76]}, "splitting_of_top_two_valence_bands_from_its_parents_under_this_strain_eV": 0.186, "small_cells_own_highest_level_above_the_valence_edge_eV": 0.018, "structure_before_relaxing": {"cell_A": [[7.992, 0.0, 0.0], [0.0, 11.302, 0.0], [0.0, 0.0, 7.709]], "symbols": ["Zn", "S", "Zn", "S", "Cd", "S", "Zn", "S", "Zn", "S", "Zn", "S", "Zn", "S", "Cd", "S", "Zn", "S", "Zn", "S", "Zn", "S", "Zn", "S", "Zn", "S", "Cd", "S", "Cd", "S", "Cd", "S"], "positions_A": [[0.0, 0.0, 0.964], [0.0, 1.413, 2.891], [1.998, 2.826, 2.891], [1.998, 4.238, 0.964], [0.0, 0.0, 4.818], [0.0, 1.413, 6.745], [1.998, 2.826, 6.745], [1.998, 4.238, 4.818], [0.0, 5.651, 0.964], [0.0, 7.064, 2.891], [1.998, 8.476, 2.891], [1.998, 9.889, 0.964], [0.0, 5.651, 4.818], [0.0, 7.064, 6.745], [1.998, 8.476, 6.745], [1.998, 9.889, 4.818], [3.996, 0.0, 0.964], [3.996, 1.413, 2.891], [5.994, 2.826, 2.891], [5.994, 4.238, 0.964], [3.996, 0.0, 4.818], [3.996, 1.413, 6.745], [5.994, 2.826, 6.745], [5.994, 4.238, 4.818], [3.996, 5.651, 0.964], [3.996, 7.064, 2.891], [5.994, 8.476, 2.891], [5.994, 9.889, 0.964], [3.996, 5.651, 4.818], [3.996, 7.064, 6.745], [5.994, 8.476, 6.745], [5.994, 9.889, 4.818]]}, "structure_after_relaxing": {"cell_A": [[7.992, 0.0, 0.0], [0.0, 11.302, 0.0], [0.0, 0.0, 7.664]], "symbols": ["Zn", "S", "Zn", "S", "Cd", "S", "Zn", "S", "Zn", "S", "Zn", "S", "Zn", "S", "Cd", "S", "Zn", "S", "Zn", "S", "Zn", "S", "Zn", "S", "Zn", "S", "Cd", "S", "Cd", "S", "Cd", "S"], "positions_A": [[0.018, 0.089, 0.977], [-0.0, 1.563, 2.768], [1.994, 2.805, 2.837], [2.011, 4.218, 0.964], [0.024, 0.052, 4.783], [0.004, 1.545, 6.82], [1.993, 2.806, 6.747], [1.888, 4.092, 4.787], [0.023, 5.536, 0.983], [0.121, 6.973, 2.873], [2.0, 8.478, 2.826], [1.983, 10.052, 1.052], [0.026, 5.527, 4.763], [0.001, 6.855, 6.703], [1.989, 8.449, 6.745], [2.117, 9.916, 4.686], [3.974, 0.102, 0.974], [3.987, 1.502, 2.875], [5.99, 2.809, 2.839], [5.978, 4.249, 0.979], [3.972, 0.094, 4.773], [3.977, 1.48, 6.706], [5.989, 2.817, 6.751], [6.111, 4.119, 4.781], [3.973, 5.534, 0.982], [3.877, 7.056, 2.753], [6.007, 8.435, 2.829], [6.002, 10.16, 0.964], [3.986, 5.505, 4.746], [4.003, 6.935, 6.809], [6.011, 8.451, 6.757], [5.868, 10.023, 4.791]]}}, "second_layer": {"material": "Ge", "cell": "four atoms", "unstrained_a_by_Vegards_law_A": 5.65, "mean_strain_in_plane_percent": 0.02, "strain_along_growth_axis_percent": 0.04, "mean_tensile_stress_in_plane_GPa": -0.0, "mean_bond_lengths_A": {"Ge–Ge": 2.447}, "band_gap_eV": {"HSE06": 0.806, "HSE06 with spin–orbit coupling": 0.711}, "HSE06_valleys_above_conduction_edge_eV": {"L": [0.0, 0.0, -0.0, -0.0], "Γ": [0.08], "Δ": [0.24, 0.24, 0.24], "X": [0.44, 0.44, 0.44]}, "r2SCAN_splitting_of_top_two_valence_bands_eV": 0.002, "structure_before_relaxing": {"cell_A": [[3.996, 0.0, 0.0], [0.0, 5.651, 0.0], [0.0, 0.0, 3.995]], "symbols": ["Ge", "Ge", "Ge", "Ge"], "positions_A": [[0.0, 0.0, 0.999], [0.0, 1.413, 2.996], [1.998, 2.826, 2.996], [1.998, 4.238, 0.999]]}, "structure_after_relaxing": {"cell_A": [[3.996, 0.0, 0.0], [0.0, 5.651, 0.0], [0.0, 0.0, 3.997]], "symbols": ["Ge", "Ge", "Ge", "Ge"], "positions_A": [[0.0, 0.0, 0.999], [-0.0, 1.413, 2.998], [1.998, 2.826, 2.998], [1.998, 4.238, 0.999]]}}, "superlattice_before_relaxing": {"cell_A": [[7.992, 0.0, 0.0], [0.0, 11.302, 0.0], [0.0, 0.0, 31.315]], "symbols": ["Zn", "S", "Zn", "S", "Cd", "S", "Zn", "S", "Zn", "S", "Zn", "S", "Zn", "S", "Cd", "S", "Zn", "S", "Zn", "S", "Zn", "S", "Zn", "S", "Zn", "S", "Cd", "S", "Cd", "S", "Cd", "S", "Zn", "S", "Zn", "S", "Cd", "S", "Zn", "S", "Zn", "S", "Zn", "S", "Zn", "S", "Cd", "S", "Zn", "S", "Zn", "S", "Zn", "S", "Zn", "S", "Zn", "S", "Cd", "S", "Cd", "S", "Cd", "S", "Ge", "Ge", "Ge", "Ge", "Ge", "Ge", "Ge", "Ge", "Ge", "Ge", "Ge", "Ge", "Ge", "Ge", "Ge", "Ge", "Ge", "Ge", "Ge", "Ge", "Ge", "Ge", "Ge", "Ge", "Ge", "Ge", "Ge", "Ge", "Ge", "Ge", "Ge", "Ge", "Ge", "Ge", "Ge", "Ge", "Ge", "Ge", "Ge", "Ge", "Ge", "Ge", "Ge", "Ge", "Ge", "Ge", "Ge", "Ge", "Ge", "Ge", "Ge", "Ge", "Ge", "Ge", "Ge", "Ge", "Ge", "Ge", "Ge", "Ge", "Ge", "Ge", "Ge", "Ge"], "positions_A": [[0.018, 0.089, 0.977], [7.991, 1.563, 2.768], [1.994, 2.805, 2.837], [2.011, 4.218, 0.964], [0.024, 0.052, 4.783], [0.004, 1.545, 6.82], [1.993, 2.806, 6.747], [1.888, 4.092, 4.787], [0.023, 5.536, 0.983], [0.121, 6.973, 2.873], [2.0, 8.478, 2.826], [1.983, 10.052, 1.052], [0.026, 5.527, 4.763], [0.001, 6.855, 6.703], [1.989, 8.449, 6.745], [2.117, 9.916, 4.686], [3.974, 0.102, 0.974], [3.987, 1.502, 2.875], [5.99, 2.809, 2.839], [5.978, 4.249, 0.979], [3.972, 0.094, 4.773], [3.977, 1.48, 6.706], [5.989, 2.817, 6.751], [6.111, 4.119, 4.781], [3.973, 5.534, 0.982], [3.877, 7.056, 2.753], [6.007, 8.435, 2.829], [6.002, 10.16, 0.964], [3.986, 5.505, 4.746], [4.003, 6.935, 6.809], [6.011, 8.451, 6.757], [5.868, 10.023, 4.791], [0.018, 0.089, 8.641], [7.991, 1.563, 10.432], [1.994, 2.805, 10.501], [2.011, 4.218, 8.627], [0.024, 0.052, 12.446], [0.004, 1.545, 14.484], [1.993, 2.806, 14.411], [1.888, 4.092, 12.451], [0.023, 5.536, 8.647], [0.121, 6.973, 10.537], [2.0, 8.478, 10.49], [1.983, 10.052, 8.716], [0.026, 5.527, 12.427], [0.001, 6.855, 14.367], [1.989, 8.449, 14.409], [2.117, 9.916, 12.35], [3.974, 0.102, 8.638], [3.987, 1.502, 10.539], [5.99, 2.809, 10.503], [5.978, 4.249, 8.643], [3.972, 0.094, 12.437], [3.977, 1.48, 14.37], [5.989, 2.817, 14.414], [6.111, 4.119, 12.445], [3.973, 5.534, 8.645], [3.877, 7.056, 10.416], [6.007, 8.435, 10.493], [6.002, 10.16, 8.627], [3.986, 5.505, 12.41], [4.003, 6.935, 14.473], [6.011, 8.451, 14.421], [5.868, 10.023, 12.455], [0.0, 0.0, 16.327], [0.0, 1.413, 18.325], [1.998, 2.826, 18.325], [1.998, 4.238, 16.327], [0.0, 0.0, 20.324], [0.0, 1.413, 22.322], [1.998, 2.826, 22.322], [1.998, 4.238, 20.324], [0.0, 0.0, 24.321], [0.0, 1.413, 26.319], [1.998, 2.826, 26.319], [1.998, 4.238, 24.321], [0.0, 0.0, 28.317], [0.0, 1.413, 30.316], [1.998, 2.826, 30.316], [1.998, 4.238, 28.317], [0.0, 5.651, 16.327], [0.0, 7.064, 18.325], [1.998, 8.477, 18.325], [1.998, 9.889, 16.327], [0.0, 5.651, 20.324], [0.0, 7.064, 22.322], [1.998, 8.477, 22.322], [1.998, 9.889, 20.324], [0.0, 5.651, 24.321], [0.0, 7.064, 26.319], [1.998, 8.477, 26.319], [1.998, 9.889, 24.321], [0.0, 5.651, 28.317], [0.0, 7.064, 30.316], [1.998, 8.477, 30.316], [1.998, 9.889, 28.317], [3.996, 0.0, 16.327], [3.996, 1.413, 18.325], [5.994, 2.826, 18.325], [5.994, 4.238, 16.327], [3.996, 0.0, 20.324], [3.996, 1.413, 22.322], [5.994, 2.826, 22.322], [5.994, 4.238, 20.324], [3.996, 0.0, 24.321], [3.996, 1.413, 26.319], [5.994, 2.826, 26.319], [5.994, 4.238, 24.321], [3.996, 0.0, 28.317], [3.996, 1.413, 30.316], [5.994, 2.826, 30.316], [5.994, 4.238, 28.317], [3.996, 5.651, 16.327], [3.996, 7.064, 18.325], [5.994, 8.477, 18.325], [5.994, 9.889, 16.327], [3.996, 5.651, 20.324], [3.996, 7.064, 22.322], [5.994, 8.477, 22.322], [5.994, 9.889, 20.324], [3.996, 5.651, 24.321], [3.996, 7.064, 26.319], [5.994, 8.477, 26.319], [5.994, 9.889, 24.321], [3.996, 5.651, 28.317], [3.996, 7.064, 30.316], [5.994, 8.477, 30.316], [5.994, 9.889, 28.317]]}, "superlattice_after_relaxing": {"cell_A": [[7.992, 0.0, 0.0], [0.0, 11.302, 0.0], [0.0, 0.0, 31.315]], "symbols": ["Zn", "S", "Zn", "S", "Cd", "S", "Zn", "S", "Zn", "S", "Zn", "S", "Zn", "S", "Cd", "S", "Zn", "S", "Zn", "S", "Zn", "S", "Zn", "S", "Zn", "S", "Cd", "S", "Cd", "S", "Cd", "S", "Zn", "S", "Zn", "S", "Cd", "S", "Zn", "S", "Zn", "S", "Zn", "S", "Zn", "S", "Cd", "S", "Zn", "S", "Zn", "S", "Zn", "S", "Zn", "S", "Zn", "S", "Cd", "S", "Cd", "S", "Cd", "S", "Ge", "Ge", "Ge", "Ge", "Ge", "Ge", "Ge", "Ge", "Ge", "Ge", "Ge", "Ge", "Ge", "Ge", "Ge", "Ge", "Ge", "Ge", "Ge", "Ge", "Ge", "Ge", "Ge", "Ge", "Ge", "Ge", "Ge", "Ge", "Ge", "Ge", "Ge", "Ge", "Ge", "Ge", "Ge", "Ge", "Ge", "Ge", "Ge", "Ge", "Ge", "Ge", "Ge", "Ge", "Ge", "Ge", "Ge", "Ge", "Ge", "Ge", "Ge", "Ge", "Ge", "Ge", "Ge", "Ge", "Ge", "Ge", "Ge", "Ge", "Ge", "Ge", "Ge", "Ge"], "positions_A": [[0.029, -0.081, 0.843], [7.984, 1.342, 2.713], [1.981, 2.595, 2.787], [2.002, 4.137, 0.958], [0.017, -0.127, 4.761], [-0.002, 1.342, 6.808], [1.985, 2.599, 6.713], [1.881, 3.874, 4.749], [0.023, 5.557, 0.944], [0.129, 6.798, 2.963], [2.01, 8.254, 2.815], [1.993, 9.792, 0.985], [0.025, 5.313, 4.786], [-0.004, 6.662, 6.701], [1.984, 8.255, 6.678], [2.113, 9.746, 4.628], [3.964, -0.053, 0.935], [3.985, 1.305, 2.884], [5.991, 2.602, 2.8], [5.989, 4.164, 0.988], [3.971, -0.091, 4.775], [3.975, 1.281, 6.702], [5.985, 2.613, 6.718], [6.112, 3.907, 4.748], [3.976, 5.538, 0.855], [3.882, 6.857, 2.794], [6.013, 8.214, 2.785], [5.994, 9.902, 0.861], [3.982, 5.28, 4.757], [3.998, 6.743, 6.796], [6.006, 8.262, 6.691], [5.867, 9.838, 4.72], [0.016, -0.12, 8.624], [7.986, 1.345, 10.425], [1.984, 2.593, 10.451], [2.006, 4.017, 8.588], [0.026, -0.157, 12.461], [0.001, 1.396, 14.506], [2.014, 2.726, 14.451], [1.884, 3.872, 12.395], [0.019, 5.335, 8.63], [0.122, 6.771, 10.516], [2.005, 8.271, 10.434], [1.981, 9.843, 8.659], [0.027, 5.295, 12.383], [0.003, 6.726, 14.272], [1.968, 8.396, 14.425], [2.115, 9.726, 12.259], [3.971, -0.109, 8.618], [3.983, 1.301, 10.511], [5.988, 2.598, 10.449], [5.975, 4.048, 8.601], [3.971, -0.13, 12.391], [3.986, 1.312, 14.329], [5.973, 2.735, 14.418], [6.109, 3.916, 12.371], [3.97, 5.339, 8.629], [3.878, 6.841, 10.421], [6.008, 8.225, 10.447], [5.998, 9.949, 8.579], [3.977, 5.282, 12.42], [3.994, 6.822, 14.444], [6.026, 8.382, 14.47], [5.87, 9.83, 12.388], [0.001, 0.162, 16.493], [0.003, 1.665, 18.405], [2.002, 3.056, 18.399], [2.014, 4.274, 16.296], [0.002, 0.191, 20.355], [0.004, 1.623, 22.334], [2.001, 3.036, 22.362], [2.003, 4.466, 20.38], [0.005, 0.213, 24.325], [0.004, 1.621, 26.312], [2.001, 3.032, 26.366], [2.002, 4.441, 24.363], [0.0, 0.222, 28.299], [0.011, 1.501, 30.364], [2.0, 2.915, 30.249], [2.002, 4.475, 28.353], [-0.003, 5.658, 16.382], [-0.002, 7.273, 18.275], [1.996, 8.699, 18.368], [1.982, 10.062, 16.35], [0.002, 5.871, 20.31], [0.002, 7.271, 22.329], [1.999, 8.68, 22.382], [1.997, 10.078, 20.383], [0.003, 5.851, 24.327], [0.001, 7.265, 26.325], [2.0, 8.678, 26.367], [1.999, 10.1, 24.37], [-0.004, 5.879, 28.341], [-0.005, 7.144, 30.433], [1.998, 8.557, 30.28], [1.998, 10.106, 28.364], [3.996, 0.141, 16.406], [3.996, 1.648, 18.349], [5.993, 3.053, 18.392], [5.976, 4.267, 16.285], [3.997, 0.186, 20.326], [3.997, 1.619, 22.321], [5.996, 3.035, 22.363], [5.993, 4.464, 20.376], [3.997, 0.211, 24.327], [3.997, 1.616, 26.328], [5.996, 3.027, 26.369], [5.995, 4.441, 24.366], [4.0, 0.218, 28.33], [3.986, 1.497, 30.409], [5.993, 2.907, 30.285], [5.993, 4.456, 28.368], [3.997, 5.682, 16.465], [3.998, 7.286, 18.329], [5.996, 8.703, 18.383], [6.01, 10.064, 16.371], [3.998, 5.877, 20.339], [3.999, 7.276, 22.342], [5.997, 8.681, 22.382], [5.998, 10.08, 20.391], [3.998, 5.852, 24.325], [4.0, 7.27, 26.309], [5.997, 8.68, 26.343], [5.998, 10.106, 24.36], [4.003, 5.884, 28.309], [4.003, 7.148, 30.386], [5.996, 8.571, 30.242], [5.998, 10.104, 28.331]]}, "run_times": ["r²SCAN+rVV10 relaxation of a strained layer in VASP, 2 runs (4 to 32 atoms): 121 to 1,974 s each on 16 vCPUs (AMD EPYC).", "r²SCAN and HSE06 levels of a strained layer in VASP, 2 runs (4 to 32 atoms): 413 to 1,951 s each on 16 vCPUs (AMD EPYC).", "r²SCAN levels of a strained layer, without and with spin–orbit coupling, in VASP, 2 runs (4 to 32 atoms): 45 to 485 s each on 16 vCPUs (AMD EPYC, Intel Xeon).", "r²SCAN relaxation of the superlattice in VASP (128 atoms): 2,863 s on 60 vCPUs (Intel Xeon)."]}